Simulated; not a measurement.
{"formula": "Zr2AgIn2", "space_group": "C2/m", "property": "optical response and colour of a metal", "method": {"name": "r²SCAN", "program": "dft", "known_error": "In our tests on 21 metals, its reflectance near 633 nm missed the measured one by 4 percentage points in the median, but by 19 to 28 in copper, TiN and AuAl₂, and in an earlier test by 38 in VN."}, "notes": ["The spectrum is that of independent particles, without local fields or spin–orbit coupling. The free electrons' damping isn't calculated, but taken as 0.1 eV. The transitions between bands are smeared by 0.1 eV, and their lifetimes, which would smooth peaks and dips, are left out.", "A reflectance is a flat surface's at normal incidence, and the colour is that of its mirror reflection in daylight. They and ε are means over polarisations. The film is free-standing and has that mean ε, and the sunlight is AM1.5G. The sphere is far smaller than the wavelength, and a value for a range is a mean over photon energy.", "r²SCAN puts the filled d bands of Ag too high, so any transitions from them begin too low, in a true metal by some tenths of an eV.", "The lowest plasmon is taken as the first energy at which ε₁ rises through zero with an ε₂ under 2, or under 5 if that zero is sharp. The strongest peak of energy loss can lie far higher. Over 8 eV ε₁ often grazes zero, so the plasmon can be many eV wide, and another zero could have counted. Its energy hasn't been tested against measurement."], "structure": {"cell": {"a": 12.318, "b": 3.276, "c": 10.6, "beta": 96.2}, "sites": [["Zr", "4i", 0.048, 0, 0.1487], ["Zr", "4i", 0.1552, 0, 0.4316], ["Ag", "4i", 0.2489, 0, 0.7629], ["In", "4i", 0.3483, 0, 0.0524], ["In", "4i", 0.4331, 0, 0.3546]], "relaxed_in": "r²SCAN", "starting_structure": "a calculated one from the Alexandria database"}, "values": {"unscreened_plasma_energy_of_free_electrons_eV": 2.78, "least_unscreened_plasma_energy_over_polarisations_eV": 2.45, "polarisation_of_plasmon_and_onset": "in the direction in which the crystal conducts best", "lowest_plasmon_eV": 13.36, "interband_onset_eV": null, "reflectance_percent": {"450 nm": 51, "550 nm": 51, "633 nm": 52, "650 nm": 52}, "permittivity_at_633_nm": {"ε1": 1.9, "ε2": 20}, "interband_ε2": {"0.5 eV": 72, "0.75 eV": 51, "1 eV": 38, "1.25 eV": 33, "1.5 eV": 26, "2 eV": 19, "3 eV": 17, "5 eV": 8.9}, "colour_CIELAB": {"L*": 77, "a*": 1, "b*": 0, "C*": 1}, "sunlight_absorbed_by_an_opaque_piece_percent": 43, "daylight_through_a_10_nm_film_percent": 23, "width_of_hyperbolic_range_eV": 0.0, "absorption_of_a_small_sphere_in_water_um2_per_um3": {"400 to 700 nm": 13, "700 to 1350 nm": 5.0}, "mean_interband_ε2_from_800_to_2500_nm": 41}, "ground_state": {"method": "r²SCAN", "program": "dft", "energy_above_hull_meV_per_atom": 123, "magnetic_order": "none"}, "notes_on_the_results": {"notes": ["The free electrons' plasma energy is 2.78 eV (3.0 along b, 2.8 at 34° from c and 2.4 at 28° from a). The plasmon is given for light polarised in the direction in which the crystal conducts best. That polarisation's ε₁ first rises through zero at 0.78 eV, but with an ε₂ of 40 that is too damped to count as a plasmon. The lowest zero that is sharp, or has little loss, is the plasmon at 13.36 eV.", "For light polarised in the direction in which the crystal conducts best, the ε₂ of the transitions between bands is already over 1 at 0.3 eV, the lowest energy that is looked at, so no onset is given. A clear window, in which it stays under 1 just above the plasmon, is looked for only where the plasmon lies under 5 eV.", "At 633 nm, by axis, ε is −1.2 + 20i at 45° from a, 2.3 + 21i along b and 4.7 + 18i at 38° from c. Depending on the polarisation, the reflectance runs from 48 to 55%, a contrast of 7 points.", "The absorption of a small sphere of it in water has no strong, clear peak between 0.5 and 5 eV, but rises to 60 μm² per μm³ by 5 eV. The sphere's plasmon needs ε₁ near −3.5 and a small ε₂.", "From 0.3 eV, the lowest energy that is looked at, to 2.29 eV, ε₁ is negative for one polarisation and positive for another, and that is the widest of several such stretches. But to count as hyperbolic it has to be larger in size than ε₂ in both, and no such range is 0.05 eV wide. Within that stretch it comes nearest at 1.04 eV, where ε is −12 + 46i at 36° from a and 9.0 + 36i along b."]}, "run_times": {"this_property": ["r²SCAN single point with independent-particle optics (10 atoms, 300 k-points, 151 bands, k·p interpolation between the k-points): 36 s on 16 vCPUs (AMD EPYC)."]}}